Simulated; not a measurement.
{"formula": "TlAg3HfTe4", "space_group": "P-43m", "property": "spin–orbit splittings at the band edges", "method": {"name": "r²SCAN with spin–orbit coupling", "program": "dft", "known_error": "In our tests on 11 semiconductors with no atom heavier than tellurium, r²SCAN's split-off energies were typically 5% under the measured ones (in Carrier and Wei, arXiv:cond-mat/0403409), while its gaps are usually too narrow, and its spin splittings have had only one test against measurement (Sakano et al., arXiv:1205.3005)."}, "notes": ["The bands, and so the gap, were made self-consistent with spin–orbit coupling, with no atom moved.", "Coordinates of k are in the reciprocal axes of the conventional cell.", "The remaining notes are on the crystal's structure and ground state.", "r²SCAN+rVV10 puts Cu's and Ag's filled d levels too high, so such a compound's gap is typically 0.6 to 1.1 eV too narrow, and can close.", "With spin–orbit coupling a gap in r²SCAN+rVV10 is usually too narrow, so it needn't be nearer the real one than the gap without."], "structure": {"cell": {"a": 6.764}, "sites": [["Tl", "1a", 0, 0, 0], ["Ag", "3c", 0, 0.5, 0.5], ["Hf", "1b", 0.5, 0.5, 0.5], ["Te", "4e", 0.2687, 0.2687, 0.2687]], "relaxed_in": "r²SCAN+rVV10", "starting_structure": "a calculated one from the Open Quantum Materials Database"}, "values": {"r²SCAN_gap_without_the_coupling_eV": 1.91, "r²SCAN_gap_with_the_coupling_eV": 1.65, "valence_top_at": "near k = (0.49, 0.49, 0.49)", "conduction_bottom_at": "near k = (0.5, 0.08, 0)", "valence_split_off_energy_eV": 0.26, "valence_spin_splitting_meV": 4, "conduction_spin_splitting_meV": 110, "conduction_spin_splitting_coefficient_α_eV_Å": 0.72}, "ground_state": {"method": "r²SCAN+rVV10", "program": "dft", "energy_above_hull_meV_per_atom": 118, "magnetic_order": "none"}, "notes_on_the_results": {"notes": ["Without the coupling, the valence edge at R is a threefold level. With it, the edge there is fourfold, counting spins, and a twofold level lies 260 meV lower, which is the split-off energy.", "Without the coupling, the conduction edge isn't a threefold level that lies clear of the other bands, so it gets no split-off energy.", "Spins at the valence edge: the band's two branches lie 3.5 meV apart. The edge lies 0.017 Å⁻¹ from R, where time reversal makes them meet, and 1.5 meV higher than the band there. At R the level is fourfold, or nearly, so no one linear coefficient describes it. In the directions that were tried, a step of 0.004 Å⁻¹ parts the two levels nearest the gap as an α of up to 0.08 eV Å would, which doesn't count.", "Spins at the conduction edge: the band's two branches lie 111 meV apart. The edge lies 0.077 Å⁻¹ from X, where time reversal makes them meet, and 22 meV lower than the band there. Near X they part by 2αk, with a linear coefficient α of 0.72 eV Å across [1 0 0] and next to nothing along it. The spins turn the opposite way to k as k goes round the point, in Dresselhaus's pattern. Their component along any one axis makes up at most 50% of their squared length, with each direction of k weighted by its splitting squared. The points that are equivalent to it, or nearly, have other axes, and over them all the share is 33%. Rashba's pattern makes up 0% of the spins' squared length, with the same weights."]}, "run_times": {"this_property": ["r²SCAN single point, 2 runs (9 atoms): 13 s (32 k-points) and 31 s (128 k-points) on 4 vCPUs (Intel Xeon).", "r²SCAN single point with band energies, 3 runs (9 atoms, 32 k-points): from 12 s (bands at 6 k-points) to 31 s (bands at 19 k-points) on 4 vCPUs (Intel Xeon), summing to 60 s.", "r²SCAN+SOC single point with band energies (9 atoms, 32 k-points, with a search for the band edges over many further k-points): 99 s on 16 vCPUs (Intel Xeon).", "Together these used 33 vCPU-minutes."]}}